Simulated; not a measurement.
{"formula": "Zr0.486Po0.514O2", "space_group": "Fm-3m", "property": "random alloy", "of": {"alloy": "Zr1-xPoxO2", "x": 0.514}, "method": {"name": "r²SCAN on a special quasirandom cell of 105 atoms, at 0 K and without the entropy of mixing; the gap is HSE06's without spin–orbit coupling, self-consistent on one k-point, plus what a dense mesh adds in the end members, and with degenerate band edges averaged", "program": "The DFT code, and icet 4.0 for the arrangement", "known_error": "We have no test on such alloys, and in our tests on seven alloys with a gap and no moments, whose interaction parameters were between 0 and 0.25 eV, those lay 0.03 eV from measured or fitted values on average, usually above."}, "notes": ["Those differ slightly, which adds to the error of any difference between the runs, and can by itself fail a check.", "The distances are means over each shared site's 8 nearest atoms in the structure that is given, and leave out any bond that the cell has formed since.", "Nearly all the compounds of Po from which the hull is built are copies of like elements' compounds, so a missing competing phase is likelier than usual.", "Polonium has no stable isotope, so this crystal is radioactive."], "caution": "Some of these results are doubtful; see the notes after them.", "structure": {"cell": {"a": 5.375}, "sites": [[{"Zr": 0.486, "Po": 0.514}, "4a", 0, 0, 0], ["O", "8c", 0.25, 0.25, 0.25]], "relaxed_in": "r²SCAN", "starting_structure": "one between the relaxed ZrO2 and PoO2, both begun in the structure of ZrO2, which is a measured one from the Crystallography Open Database"}, "values": {"band_gap_eV": null, "end_members_gaps_in_this_structure_eV": {"ZrO2": 4.98, "PoO2": 2.58}, "mixing_energy_meV_per_atom": -1.8, "interaction_parameter_eV_per_shared_site": -0.021, "formation_energy_eV_per_atom": -2.315, "density_g_per_cm3": 7.86, "volume_Å3_per_atom": 12.94, "volume_above_vegards_law_percent": 5.7, "mean_lengths_of_the_given_structures_bonds_Å": {"Zr–O": 2.31, "Po–O": 2.43}}, "ground_state": {"method": "r²SCAN", "program": "dft", "energy_above_hull_meV_per_atom": 63}, "notes_on_the_results": {"notes": ["The cell didn't keep the structure that is given, since its atoms moved up to 0.9 Å from their sites, so its values are those of a distorted form.", "Its gap in HSE06 has no value. Taken as they stand, this cell's levels give 4.17 eV, but that is 0.4 eV above the line between the end members' gaps, which may come from a distortion that they weren't free to make, or from so small a cell's lack of the clusters that would narrow it.", "By a learned potential, ZrO2 would distort in this structure and gain 6 meV per atom. Its energy and volume leave that out, while the alloy's cell was free to distort, so the mixing energy may be too low, and the departure from Vegard's law may be the distortion's.", "By a learned potential, PoO2 would distort in this structure and gain 33 meV per atom. Its energy and volume leave that out, while the alloy's cell was free to distort, so the mixing energy may be too low, and the departure from Vegard's law may be the distortion's.", "Among measured and predicted phases the hull is of PoO2 (Pbca) and ZrO2 (P2_1/c), and lies 65 meV per atom below the end members in this structure, from which the mixing energy is taken.", "The structure is the supercell's average, in ZrO2's symmetry, and the atoms lie up to 0.92 Å from its sites. A learned potential took the relaxation's first steps, and DFT finished it.", "The formation energy is relative to ω-Zr (lower in r²SCAN than its usual form), simple cubic Po and O₂ molecules.", "The PoO₂ on the hull lies 73 meV per atom below a measured form, which is in space group Fm-3m (COD 1534201)."]}, "run_times": {"this_property": ["r²SCAN single point, 3 runs (3 atoms): from 3 s (7×7×7 k-mesh, spin-polarised) to 5 s (280 k-points) on 4 vCPUs, summing to 12 s.", "r²SCAN relaxation (3 atoms, 7×7×7 k-mesh, 5 steps): 4 s on 4 vCPUs (Intel Xeon).", "r²SCAN single point with band energies, 2 runs (3 atoms, 7×7×7 k-mesh): 3 s (bands at 5 k-points) and 4 s (bands at 73 k-points) on 4 vCPUs (Intel Xeon).", "The learned potential PET-MAD, first guess at the structure, which DFT may not use (3 atoms): 16 s on 4 vCPUs (AMD EPYC).", "r²SCAN single point, 4 runs (3 atoms): from 2 s (1,024 k-points) to 4 s (7×7×7 k-mesh, spin-polarised) on 4 vCPUs, summing to 13 s.", "r²SCAN relaxation, 3 runs (3 atoms): from 2 s (6×6×6 k-mesh, 2 steps) to 8 s (7×7×7 k-mesh, 13 steps) on 4 vCPUs, summing to 15 s.", "r²SCAN relaxation (105 atoms, 2×2×2 k-mesh, 4 steps): 6.4 min on 16 vCPUs (AMD EPYC).", "r²SCAN single point with band energies, 4 runs (3 atoms): from 2 s (6×6×6 k-mesh, bands at 69 k-points) to 2 s (35 k-points, bands at 7 k-points) on 4 vCPUs, summing to 8 s.", "r²SCAN single point with band energies (105 atoms, 1 k-point, bands at 34 k-points): 13 min on 16 vCPUs (AMD EPYC).", "The learned potential PET-MAD, relaxations of the shaken end members, with the choice of their supercell (105 atoms): 9.2 min on 4 vCPUs (AMD EPYC).", "HSE06 single point with band energies, 4 runs (3 atoms, bands at 7 k-points): from 5 s to 8 s (both of those: 35 k-points) on 16 vCPUs (AMD EPYC), summing to 27 s.", "icet and the learned potential PET-MAD, search for a special quasirandom structure, and its relaxation to start DFT from (105 atoms): 6.8 min on 4 vCPUs (AMD EPYC).", "r²SCAN relaxation, unconverged (105 atoms, 2×2×2 k-mesh, 16 steps): 23 min on 16 vCPUs (AMD EPYC).", "r²SCAN single point with band energies (3 atoms, 35 k-points, bands at 7 k-points): 3 s on 4 vCPUs (Intel Xeon).", "r²SCAN+SOC single point with band energies (3 atoms, 35 k-points, bands at 7 k-points): 4 s on 4 vCPUs (Intel Xeon).", "r²SCAN+SOC single point with band energies (3 atoms, 35 k-points, bands at 7 k-points): 6 s on 4 vCPUs (Intel Xeon).", "r²SCAN+SOC single point with band energies (105 atoms, 1 k-point, bands at 2 k-points): 19 min on 16 vCPUs (AMD EPYC).", "HSE06 single point with unfolded bands (105 atoms, 1 k-point, bands at 6 k-points): 55 min on 16 vCPUs (AMD EPYC).", "Together these used 32 vCPU-hours.", "Its runs, timed or not, include those on its pure end members."]}}